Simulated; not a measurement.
{"formula": "Ti2Se3S", "space_group": "Pm", "property": "band gap", "method": {"name": "HSE06, without phonons or spin–orbit coupling", "program": "dft", "known_error": "In our tests HSE06 closed several narrow gaps, of up to 0.3 eV, and an optical one of 0.75 eV. A zero can also be false where the real crystal has a lower symmetry."}, "notes": ["The calculation keeps the crystal's symmetry, so it could miss a gap that needs orbitals or charges to order, or atoms to pair."], "values": {"band_gap_eV": 0.0}, "structure": {"cell": {"a": 6.078, "b": 3.509, "c": 6.026, "beta": 89.93}, "sites": [["Ti", "1a", 0, 0, 0], ["Ti", "1b", 0.4925, 0.5, 0.0045], ["Se", "1a", 0.329, 0, 0.2631], ["Se", "1a", 0.6628, 0, 0.7517], ["Se", "1b", 0.8287, 0.5, 0.2585], ["S", "1b", 0.1629, 0.5, 0.7797]], "relaxed_in": "r²SCAN+rVV10", "starting_structure": "a calculated one from the Open Quantum Materials Database"}, "ground_state": {"method": "r²SCAN+rVV10", "program": "dft", "energy_above_hull_meV_per_atom": 1, "band_gap_eV": 0.0, "magnetic_order": "none"}, "notes_on_the_results": {"notes": ["The valence and conduction bands overlap, by at least 0.04 eV."]}, "run_times": {"this_property": ["HSE06 single point with band energies (6 atoms, 128 k-points, bands at 1 k-point): 18 s on 16 vCPUs (AMD EPYC).", "HSE06 single point (6 atoms, 128 k-points): 24 s on 16 vCPUs (AMD EPYC).", "Together these used 11 vCPU-minutes."]}}